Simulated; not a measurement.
{"formula": "ZrGeTe3Se", "space_group": "Cmc2_1", "property": "orbital make-up of the electronic states", "method": {"name": "r²SCAN+rVV10, with Löwdin's projections of the states", "program": "our DFT code", "known_error": "In our tests on 61 crystals, our DFT code and VASP agreed within 0.05 eV on a centre and 1 point on a share nine times in ten, but another choice of orbitals often changes a share by 10 to 60% of itself, and typically moves a centre by 0.1 eV, or by 0.3 for an early metal's d and 0.7 for a metal's p."}, "notes": ["Our DFT code projects the states on free atoms' orbitals, made orthogonal by Löwdin's method, and our own script averages over energy, so counts and shares are approximate.", "A shell's centre is the mean energy of the middle 80% of its filled states, over all its element's atoms, and its marks are the means around their 10% and 90% points. Its count includes its share of the bonds, so a formally empty shell has one too.", "Energies are from the valence-band top, and states are counted down to −17 eV. A shell may have gaps between its marks, so its centre is a mean and needn't be a level. Weight in a distant band can pull a mark far out, and the centre too.", "The shares of the highest filled and the lowest empty state are means over any states that are degenerate with them. Those within 0.3 eV can differ, since a flatter band nearby can outweigh that state.", "The rest of the states lies in shells that aren't named, such as most elements' outer s, or in no orbital, as between the atoms. Most metals' empty p shells aren't projected on, so their neighbours' counts and shares take in part of that weight.", "These states are calculated without spin–orbit coupling, which would split Se 4p and Te 5p.", "The remaining notes are on the crystal's structure and ground state.", "Without spin–orbit coupling, a narrow gap in r²SCAN+rVV10 of a compound of Sb, Te, Hg or Tl can be too wide as well as too narrow.", "With spin–orbit coupling a gap in r²SCAN+rVV10 is usually too narrow, so it needn't be nearer the real one than the gap without."], "structure": {"cell": {"a": 3.943, "b": 15.867, "c": 11.04}, "sites": [["Zr", "4a", 0, 0.1515, 0], ["Ge", "4a", 0, 0.2718, 0.1914], ["Te", "4a", 0, 0.1178, 0.7259], ["Te", "4a", 0, 0.2189, 0.4214], ["Te", "4a", 0, 0.4861, 0.4706], ["Se", "4a", 0, 0.3985, 0.6643]], "relaxed_in": "r²SCAN+rVV10", "starting_structure": "a calculated one from the Open Quantum Materials Database"}, "values": {"filled_shells": {"Zr 4d": {"electrons_per_atom": 3.0, "centre_eV": -2.6, "lower_mark_eV": null, "upper_mark_eV": -0.9}, "Ge 4s": {"electrons_per_atom": 1.6, "centre_eV": -8.26, "lower_mark_eV": -12.4, "upper_mark_eV": -3.3}, "Ge 4p": {"electrons_per_atom": 2.4, "centre_eV": null, "lower_mark_eV": null, "upper_mark_eV": -1.2}, "Te 5s": {"electrons_per_atom": 1.8, "centre_eV": -11.03, "lower_mark_eV": -13.0, "upper_mark_eV": -6.7}, "Te 5p": {"electrons_per_atom": 4.2, "centre_eV": -2.7, "lower_mark_eV": -5.5, "upper_mark_eV": -0.9}, "Se 4p": {"electrons_per_atom": 4.3, "centre_eV": -3.61, "lower_mark_eV": -5.8, "upper_mark_eV": -1.6}}, "shares_within_0.3_eV_of_the_valence_band_top_percent": {"Te 5p": 71, "Zr 4d": 16, "Ge 4p": 6, "Se 4p": 3, "Ge 4s": 2, "the rest": 2}, "shares_within_0.3_eV_of_the_conduction_band_bottom_percent": {"Zr 4d": 37, "Te 5p": 28, "Se 4p": 16, "Ge 4p": 7, "Ge 4s": 3, "Te 5s": 2, "the rest": 6}, "shares_of_the_highest_filled_state_percent": {"Te 5p": 58, "Zr 4d": 22, "Ge 4p": 8, "Se 4p": 6, "Ge 4s": 3, "Te 5s": 1, "the rest": 2}, "shares_of_the_lowest_empty_state_percent": {"Zr 4d": 43, "Te 5p": 24, "Se 4p": 15, "Ge 4s": 5, "Ge 4p": 4, "Te 5s": 3, "the rest": 6}}, "ground_state": {"method": "r²SCAN+rVV10", "program": "our DFT code", "energy_above_hull_meV_per_atom": 47, "magnetic_order": "none"}, "notes_on_the_results": {"notes": ["Part of Ge 4p lies far down, among the s bands, which pull its lower mark down to −10.8 eV, and can pull its centre too, which comes out at −3.85 eV, so neither is given as a value.", "Part of Zr 4d lies far down, among the s bands, which pull its lower mark down to −7.9 eV, so that isn't given as a value."]}, "run_times": {"this_property": ["Our DFT code, r²SCAN+rVV10 single point with density of states (12 atoms, 192 k-points, 1,125-point k-mesh for the density of states): 93 s on 16 vCPUs (AMD EPYC)."]}}